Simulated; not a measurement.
{"formula": "Rb2PbNpS4", "space_group": "P2/m", "property": "altermagnetism and spin splitting", "method": {"name": "r²SCAN+rVV10", "program": "dft", "known_error": "Its classing of a given order agreed with a second analysis for all 137 antiferromagnets in our tests, so it is as sure as the calculated order and structure."}, "notes": ["The values leave out spin–orbit coupling.", "The remaining notes are on the crystal's structure and ground state.", "A partly filled 5f shell has several states in r²SCAN, and a calculation can end in one that is up to 0.1 eV per atom above the lowest, with another gap and another ranking of the magnetic orders.", "The moments on neptunium are the spins alone, without the orbital moment, which opposes the spin and is usually as large or larger. The real moments on neptunium, and their order, may be quite different, or they may vanish.", "r²SCAN puts the filled 5f levels of neptunium too high and the empty ones too low, so the real gap may be much wider than r²SCAN's.", "r²SCAN+rVV10 can choose the wrong magnetic order, or give one to a crystal that really has none."], "structure": {"cell": {"a": 7.336, "b": 4.165, "c": 7.888, "beta": 107.23}, "sites": [["Rb", "1a", 0, 0, 0], ["Rb", "1e", 0.5, 0.5, 0], ["Pb", "1f", 0, 0.5, 0.5], ["Np", "1g", 0.5, 0, 0.5], ["S", "2m", 0.2625, 0, 0.6989], ["S", "2n", 0.2879, 0.5, 0.3055]], "relaxed_in": "r²SCAN+rVV10", "starting_structure": "a calculated one from the Alexandria database"}, "values": {"is_altermagnet": false, "largest_spin_moment_within_a_sphere_μB": 2.96}, "ground_state": {"method": "r²SCAN+rVV10", "program": "dft", "energy_above_hull_meV_per_atom": 0, "magnetic_order": "antiferromagnetic"}, "notes_on_the_results": {"notes": ["In the calculated order, spins are parallel out to 4.16 Å, and opposed in all of the Np–Np pairs at 7.34 Å and in all at 7.89 Å. The real crystal's pattern can be another.", "It isn't an altermagnet, since a translation takes one spin's atoms to the other's, which makes the two spins' bands the same at every k-point. None of the orders that were searched is one."]}}